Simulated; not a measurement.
{"reaction": "[InMe2(vinyl)]2 → 2 InMe2(vinyl)", "what": "Splitting the dimer of dimethyl(vinyl)indium, in the gas", "ligands": {"Me": "methyl", "vinyl": "vinyl"}, "about": "Each species is calculated as one uncharged molecule in vacuum, in its lowest form found, whatever its form in a real solid, liquid or vapour. Molecules are chosen to fill series, and some have never been made.", "series": ["Splitting the dimer of MMe2(vinyl), in the gas", "Splitting the dimer of In(vinyl)Z2, in the gas", "Splitting the dimer of InMe2Z, in the gas"], "method": {"program": "The DFT code, in Gaussian basis sets, with all electrons and scalar relativity (X2C).", "structures": "Shapes, conformers and spins were searched with the learned potential OrbMol-v2. The lowest few of each spin were then relaxed in PBE0-D3(BJ), which also gave the harmonic vibrations. That used x2c-TZVPPall on C and H, and the energies' basis on other atoms.", "energies": "Single points on those structures, each with a search for lower electronic states, in x2c-TZVPPall (quadruple zeta from K on) with added diffuse functions, and with no counterpoise correction. Open shells are unrestricted, and so is a singlet where that lowers it. Each species has the spin that is lowest in ωB97M-V, which is the main method. ωB97M(2) is a double hybrid.", "CCSD(T)": "On restricted Hartree–Fock orbitals, in x2c-TZVPPall, plus MP2's change on going to x2c-QZVPPall with added diffuse functions. Hf to Hg instead have cc-pwCVTZ-PP and cc-pwCVQZ-PP, with core potentials. The valence is correlated, with any shells just under it, and the rest is frozen. It isn't extrapolated to a complete basis.", "thermal_terms": "An ideal gas at 1 bar, of rigid rotors with PBE0-D3(BJ)'s unscaled harmonic vibrations. The entropy of modes under about 100 cm⁻¹ is damped by Grimme's formula. Only one conformer counts, so entropies and free energies of floppy molecules are rough. All the methods share these terms, and the spin–orbit shift.", "charges_and_bond_orders": "Intrinsic charges and spin populations come from the DFT code's own form of intrinsic atomic orbitals, and bond orders are Wiberg–Mayer indices in similar orbitals.", "spin_orbit_coupling": "Its shift is that of self-consistent two-component PBE0, in a triple-zeta basis with spin–orbit core potentials on heavy atoms. A light degenerate radical has its first-order lowering instead, and a free F, Cl or Br atom has its hydride's shift plus that lowering (an atom's from the DFT code's built-in PBE atom)."}, "check_against_measurements": "This reaction counts as unchecked, as the check had too few cases like it. On 20 measured enthalpies of splitting dimers (halides of Li, Na, K, Al, Ga, In, Sn and Fe, and Al2Me6), ωB97M-V is off by a mean of 5 kJ/mol (3.1%), and passes the marks that were set beforehand.", "check_of_the_search": "Of 139 random reactions that were searched again, with 2.5 times the effort and other random starts, 0 of 263 species and 2 of 32 saddles came out over 4 kJ/mol lower. The largest fall in a barrier was 41 kJ/mol (13%). The reaction enthalpies moved by a mean of 0.1 kJ/mol (0.04%). That leaves out 1 whose repeat hadn't ended.", "products_less_reactants": {"enthalpy_at_298_K_kJ_per_mol": {"ωB97M-V": 86.3, "PBE0-D3(BJ)": 82.3, "r²SCAN-D4": 87.6, "ωB97M(2)": 87.1, "CCSD(T)": 86.0}, "agreement": "The 5 values agree on its sign. They span 5 kJ/mol, or 6% of ωB97M-V's.", "its_parts_kJ_per_mol": {"ωB97M-V electronic energy": 92.8, "spin–orbit shift": -0.3, "PBE0-D3(BJ) zero-point energy": -6.9, "heating to 298 K": 0.7}, "PBE0-D3(BJ)_entropy_at_298_K_J_per_mol_K": 201, "ωB97M-V_Gibbs_energy_at_1_bar_kJ_per_mol": {"298 K": 26, "500 K": -14, "700 K": -53}, "D3(BJ)_dispersion's_part_of_PBE0's_value_kJ_per_mol": 26.3}, "ceilings_on_the_rate": {"method": "A rough ceiling, as no path was searched: the equilibrium constant, times the rate at which the two products would rejoin if every collision of hard spheres 5 Å across did so, and at most kT/h. A barrier to rejoining, a change of spin or the need to line up makes the real rate lower, perhaps by powers of ten. It's the forward rate alone, in the high-pressure limit, so a small molecule at a reactor's pressure can be far slower, and a surface far faster. The rates aren't checked against measurements, and an error of 10 kJ/mol changes one 8-fold at 300 °C. The methods share their entropies, whose error can be tenfold too, and isn't in the spread.", "200 °C": {"log10_of_the_rate_per_s": {"ωB97M-V": 10.3, "PBE0-D3(BJ)": 10.7, "r²SCAN-D4": 10.1, "ωB97M(2)": 10.2, "CCSD(T)": 10.3}, "spread_across_methods_in_powers_of_ten": 0.6, "in_ωB97M-V": {"set_by": "the products' parting", "ΔH_kJ_per_mol": 84, "log10_of_the_prefactor_of_exp(−ΔH/RT)_per_s": 19.5}}, "300 °C": {"log10_of_the_rate_per_s": {"ωB97M-V": 11.9, "PBE0-D3(BJ)": 12.2, "r²SCAN-D4": 11.8, "ωB97M(2)": 11.8, "CCSD(T)": 11.9}, "spread_across_methods_in_powers_of_ten": 0.5, "in_ωB97M-V": {"set_by": "the products' parting", "ΔH_kJ_per_mol": 82, "log10_of_the_prefactor_of_exp(−ΔH/RT)_per_s": 19.4}}, "400 °C": {"log10_of_the_rate_per_s": {"ωB97M-V": 13.0, "PBE0-D3(BJ)": 13.1, "r²SCAN-D4": 12.9, "ωB97M(2)": 12.9, "CCSD(T)": 13.0}, "spread_across_methods_in_powers_of_ten": 0.3, "at the cap that kT/h sets": ["PBE0-D3(BJ)"], "in_ωB97M-V": {"set_by": "the products' parting", "ΔH_kJ_per_mol": 81, "log10_of_the_prefactor_of_exp(−ΔH/RT)_per_s": 19.2}}}, "species": [{"species": "[InMe2(vinyl)]2", "name": "dimethyl(vinyl)indium dimer", "formula": "C8H18In2", "spin": "singlet", "starts_relaxed": {"by the learned potential": 64, "by DFT, until clearly higher": 5}, "in_PBE0-D3(BJ)": {"bonds_to_the_centre": [{"ligand": "Me", "count": 4, "distances_Å": {"In–C": 2.16}, "bond_order": 0.86, "relaxed_force_constant_N_per_m": 188, "ligand's_intrinsic_charge_e": -0.32}, {"ligand": "vinyl", "count": 2, "binds": "bridging", "distances_Å": {"In–C": [2.208, 2.711]}, "sum_of_those_bonds'_orders": 0.89, "ligand's_intrinsic_charge_e": -0.27}], "angles_degrees": {"C–In–C": [88, 90, 113, 115, 127]}, "distance_between_the_centres_Å": 3.553, "bond_order_between_the_centres": 0.05, "centre's_charge_e": {"intrinsic": 0.91, "Bader": 1.27}, "dipole_moment_D": 0.01, "highest_filled_level_eV": -6.96, "orbital_gap_eV": 5.95, "zero_point_energy_kJ_per_mol": 593.3, "entropy_at_298_K_J_per_mol_K": 607, "strongest_harmonic_infrared_bands_[cm⁻¹,km/mol]": [[466, 113], [711, 126], [731, 119], [1014, 74], [3053, 77]], "atoms_Å": "In 0.000 0.000 0.000; C -0.195 1.525 -1.517; H -0.608 2.445 -1.103; H -0.865 1.175 -2.304; H 0.773 1.746 -1.966; C -1.476 -0.556 1.478; H -2.328 -1.042 1.000; H -1.840 0.328 2.003; H -1.055 -1.245 2.211; C 1.687 1.866 1.309; C 1.710 0.705 1.982; H 1.065 2.711 1.601; H 2.320 2.037 0.440; H 1.048 0.647 2.848; In 3.082 -0.954 1.489; C 3.256 -2.479 3.010; H 3.668 -3.400 2.598; H 3.921 -2.131 3.802; H 2.283 -2.695 3.452; C 4.570 -0.409 0.021; H 5.423 0.069 0.504; H 4.930 -1.293 -0.507; H 4.157 0.286 -0.711; C 1.401 -2.815 0.164; C 1.378 -1.650 -0.503; H 2.026 -3.657 -0.132; H 0.766 -2.993 1.030; H 2.041 -1.585 -1.367"}}, {"species": "InMe2(vinyl)", "name": "dimethyl(vinyl)indium", "formula": "C4H9In", "spin": "singlet", "starts_relaxed": {"by the learned potential": 32, "by DFT, until clearly higher": 1}, "in_PBE0-D3(BJ)": {"bonds_to_the_centre": [{"ligand": "Me", "count": 2, "distances_Å": {"In–C": 2.159}, "bond_order": 0.86, "relaxed_force_constant_N_per_m": 189, "ligand's_intrinsic_charge_e": -0.33}, {"ligand": "vinyl", "count": 1, "distances_Å": {"In–C": 2.149}, "bond_order": 0.83, "relaxed_force_constant_N_per_m": 197, "ligand's_intrinsic_charge_e": -0.32}], "angles_degrees": {"C–In–C": [117, 121, 122]}, "centre's_charge_e": {"intrinsic": 0.97, "Bader": 1.25}, "dipole_moment_D": 0.18, "highest_filled_level_eV": -7.09, "orbital_gap_eV": 5.88, "zero_point_energy_kJ_per_mol": 293.2, "entropy_at_298_K_J_per_mol_K": 404, "strongest_harmonic_infrared_bands_[cm⁻¹,km/mol]": [[504, 56], [514, 45], [684, 48], [737, 64], [999, 45]], "atoms_Å": "In 0.000 0.000 0.000; C 2.010 -0.704 -0.354; H 2.745 0.083 -0.189; H 2.106 -1.066 -1.379; H 2.236 -1.539 0.312; C -1.720 -1.275 -0.286; H -1.649 -2.150 0.363; H -2.652 -0.753 -0.066; H -1.754 -1.631 -1.317; C -1.618 2.448 0.878; C -0.380 2.010 0.658; H -1.832 3.463 1.211; H -2.490 1.814 0.735; H 0.434 2.714 0.826"}}], "notes_on_the_results": {"remarks": ["The dimer is bridged by 2 vinyl."]}, "run_times": ["search over shapes, conformers and spins, with the learned potential OrbMol-v2, 2 runs (14 to 28 atoms): 66 to 610 s each on 4 vCPUs (AMD EPYC).", "PBE0-D3(BJ) relaxations and vibrations, in the DFT code (28 atoms): 854 s on 16 vCPUs (AMD EPYC).", "single points in four functionals, with PBE0's charges and bond orders, in the DFT code (28 atoms): 189 s on 16 vCPUs (AMD EPYC).", "PBE0-D3(BJ) relaxations and vibrations, in the DFT code (14 atoms): 131 s on 4 vCPUs (AMD EPYC).", "single points in four functionals, with PBE0's charges and bond orders, in the DFT code (14 atoms): 108 s on 4 vCPUs (AMD EPYC).", "PBE0 single points without and with spin–orbit coupling, in the DFT code (28 atoms): 38 s on 8 vCPUs (AMD EPYC).", "CCSD(T) in a triple-zeta basis, and MP2 in a quadruple-zeta one, in the DFT code (28 atoms): 48 s on one H200.", "PBE0 single points without and with spin–orbit coupling, in the DFT code (14 atoms): 9 s on 4 vCPUs (AMD EPYC).", "CCSD(T) in a triple-zeta basis, and MP2 in a quadruple-zeta one, in the DFT code (14 atoms): 49 s on 16 vCPUs (AMD EPYC)."]}